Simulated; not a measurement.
{"formula": "Sr2SeBr2F", "space_group": "Ibam", "property": "orbital make-up of the electronic states", "method": {"name": "r²SCAN+rVV10, with Löwdin's projections of the states", "program": "our DFT code", "known_error": "In our tests on 61 crystals, our DFT code and VASP agreed within 0.05 eV on a centre and 1 point on a share nine times in ten, but another choice of orbitals often changes a share by 10 to 60% of itself, and typically moves a centre by 0.1 eV, or by 0.3 for an early metal's d and 0.7 for a metal's p."}, "notes": ["Our DFT code projects the states on free atoms' orbitals, made orthogonal by Löwdin's method, and our own script averages over energy, so counts and shares are approximate.", "A shell's centre is the mean energy of the middle 80% of its filled states, over all its element's atoms, and its marks are the means around their 10% and 90% points. Its count includes its share of the bonds, so a formally empty shell has one too.", "What a shell has below the lowest energy that is counted, as in the 2s bands of N, O and F, is left out, so its count can be short.", "Energies are from the Fermi level, and states are counted down to −12 eV. A shell may have gaps between its marks, so its centre is a mean and needn't be a level. Weight in a distant band can pull a mark far out, and the centre too.", "Densities of states are of both spins, and are converged to about 5%, except beside narrow peaks and in dips. Those at the Fermi level are averaged over about 0.1 eV, so beside a steep edge they take in its tail.", "The rest of the states lies in shells that aren't named, such as most elements' outer s, or in no orbital, as between the atoms. Most metals' empty p shells aren't projected on, so their neighbours' counts and shares take in part of that weight.", "The empty d shell of Sr is projected on for the shares, and not for the counts.", "The d shell of Sr is wide enough to take in part of the neighbours' states, so its weight at the Fermi level can be too high.", "These states are calculated without spin–orbit coupling, which would split Br 4p and Se 4p.", "The remaining notes are on the crystal's structure and ground state.", "Without a U, r²SCAN+rVV10 can turn an insulating oxide or halide with moments into a metal.", "r²SCAN+rVV10 can give a metal moments that are too large, or that the real one lacks, and can choose the wrong order."], "caution": "The crystal's structure or ground state is in some doubt; see the notes after the results.", "structure": {"cell": {"a": 7.809, "b": 14.389, "c": 5.67}, "sites": [["Sr", "8j", 0.1875, 0.3968, 0], ["Se", "4a", 0, 0, 0.25], ["Br", "8j", 0.1689, 0.6902, 0], ["F", "4b", 0.5, 0, 0.25]], "relaxed_in": "r²SCAN+rVV10", "starting_structure": "a calculated one from the Alexandria database"}, "values": {"filled_shells": {"Se 4p": {"electrons_per_atom": 4.7, "centre_eV": -1.59, "lower_mark_eV": -3.6, "upper_mark_eV": -0.4}, "Br 4p": {"electrons_per_atom": 5.7, "centre_eV": -2.35, "lower_mark_eV": -3.3, "upper_mark_eV": -1.5}, "F 2p": {"electrons_per_atom": 5.8, "centre_eV": -4.74, "lower_mark_eV": -5.1, "upper_mark_eV": -3.9}}, "states_at_the_fermi_level_per_eV_per_atom": 0.17, "mean_states_per_eV_per_atom_in_ranges_from_the_fermi_level": {"−1.5 to 0 eV": 0.45, "−0.3 to 0 eV": 0.25, "0 to 0.3 eV": 0.095, "0 to 1.5 eV": 0.041}, "shares_at_the_fermi_level_percent": {"Se 4p": 88, "Sr 4d": 8, "Br 4p": 2, "the rest": 2}, "states_at_the_fermi_level_per_eV_per_atom_of_its_element": {"Sr 4d": 0.043, "Se 4p": 0.91, "Br 4p": 0.008, "F 2p": 0.002}}, "ground_state": {"method": "r²SCAN+rVV10", "program": "our DFT code", "energy_above_hull_meV_per_atom": 70, "magnetic_order": "ferromagnetic", "kind_of_order_is_decided_in_this_method": false}, "notes_on_the_results": {"notes": ["Within 1.5 eV of the Fermi level the density of states, per eV and atom and averaged over about 0.1 eV, is highest (1.04) at −1.40 eV. Within 1.5 eV of the Fermi level it is lowest (0.027) at +1.00 eV.", "The remaining notes are on the crystal's structure and ground state.", "The magnetic order is undecided, since no order with opposed spins was tried."]}, "run_times": {"this_property": ["Our DFT code, r²SCAN+rVV10 single point with density of states, 4 runs (12 atoms, 13×13×13 k-mesh for the density of states, spin-polarised): from 3.0 min (7×7×7 k-mesh) to 5.7 min (10×10×10 k-mesh) on 16 vCPUs (Intel Xeon), summing to 17 min.", "Of these, the runs added for the analysis of the shells (methods run: r²SCAN+rVV10) used 2.7 vCPU-hours.", "Of these, the runs added for the analysis of the Fermi level (methods run: r²SCAN+rVV10) used 1.7 vCPU-hours.", "A calculation may also rest on runs that weren't added for it."]}}